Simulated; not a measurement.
{"material": "amorphous SiO₂/largely crystalline HfO₂ with an oxide layer of 75% Sc and 25% P", "family": "dipole layers between amorphous silica and largely crystalline hafnia", "design": {"dopant": "P", "codopant": "Sc", "share": 75}, "added_cations_1e14_per_cm2": {"P": 1.81, "Sc": 5.44}, "method": "Learned potentials made this structure. NEP89 quenched the two films, and PET-MAD relaxed them, and then, with every mass set to 25 u, melted the middle of the stack at 5000 K, held it at 3200 K for 4.5 ps, cooled it to 1400 K in 9 ps and then to 100 K, and relaxed it. r²SCAN at 500 eV (PAW, Γ point, dipole correction) then relaxed it for up to 12 steps, towards 0.12 eV/Å. Atoms tagged 0 stayed where the potentials put them, and those tagged 2 moved as one body. The undoped stacks' and crystalline oxides' values were calculated beforehand in the DFT code, with the same PAW files. A threshold shift is the vacuum step of a blank, which is the same stack with a layer of HfO₂, less this stack's. In trials with P alone, no chain of bonds joined the silica to the hafnia in 3 of 16 cells. The shift of such a cell is that of two separate faces with the oxide between them, and not of a bonded gate stack.", "check_against_measurements": "This method missed its check: for six elements, differences between mean shifts were 0.32 V off, where 0.25 was allowed and predicting no change gives 0.44. That supports a large change's direction, and not its size. The other quantities are unchecked. No measured shift was compared for P. Measured with Sc alone, in other stacks: −0.05 V for a whole film of its oxide, with fixed charge taken out (Adachi et al., ECS Transactions 11(4), 157, 2007).", "limits": "There is no silicon channel, gate metal or fixed charge, and the layer was put at the interface by hand. The potentials have no explicit long-range electrostatics. PET-MAD's energies favour large dipoles more than r²SCAN's do, so it probably exaggerates differences between layers. The slab's free faces can set its gap. The melt's height is fixed by an assumed volume for each oxide, which the added thickness mostly repeats.", "note": "This is one small glass. Its step scatters from glass to glass by 0.6 to 1.2 V, depending on the layer, so only the mean of many is a prediction. A state's shares are as the DFT code divides it among the atoms, and another division would give other shares.", "zero_of_the_shifts": "The blank only adds HfO₂ to HfO₂, which should shift nothing, yet its vacuum step lies 0.26 ± 0.05 V from that of the stack with no layer, for an unknown cause. So the zero of these shifts is unsure by about that much, and those from the blank were mostly more negative than the measured ones. This layer's mean shift is negative from the blank and positive from the stack with no layer, so the calculation doesn't show which way it moves a threshold.", "threshold_shift_of_all_cells_V": {"mean": -0.219, "standard_error": 0.077, "cells": 128, "mean_from_the_stack_with_no_layer": 0.046}, "r2SCAN": {"vacuum_step_hafnia_less_silica_eV": -1.869, "slab_gap_eV": 4.021, "highest_filled_state_shares": {"O": 0.94, "Si": 0.03, "Hf": 0.01, "P": 0.0, "Sc": 0.02}, "lowest_empty_state_shares": {"O": 0.46, "Si": 0.0, "Hf": 0.52, "P": 0.0, "Sc": 0.02}, "threshold_shift_V": -0.037, "largest_force_left_eV_per_angstrom": 0.097, "dopants": {"P": {"effective_coordination_number": 3.92, "oxygen_bond_angstrom": 1.537, "share_of_its_oxygens_on_Si": 0.0, "share_of_its_oxygens_on_Hf": 0.71}, "Sc": {"effective_coordination_number": 4.57, "oxygen_bond_angstrom": 2.037, "share_of_its_oxygens_on_Si": 0.6, "share_of_its_oxygens_on_Hf": 0.35}}, "Si_O_Si_bridges": 42, "oxygens_on_one_Si": 12, "O_O_bonds": 0}, "structure_from_the_learned_potentials": {"cell_angstrom": [10.5, 10.5, 29.0], "elements": "O O O O O Si O Si O O O O Si O Si O Si O Si O O O O Si O Si Si Si O Si O O O Si O Si Si O Si Si O O Si O O Si O Si O O O O O O O Si Si O O O O Si O O O O O O Si O O Si O Hf O O O O Hf Hf O O Hf O O Hf O O Hf O Hf O O O O O Hf O Hf O O O O O O O Hf O O O Hf Hf Hf O O Hf O Hf Hf O O O Hf Hf Hf O O O O O O Hf Hf Hf O O Hf O O O O O O Hf O O O P Sc Sc Sc O O O P O O O O O Sc Sc Sc O O O", "tags": "0001011101010110011000000001011011100000001011011100110001011111101111011222212112112211212122221211222212212112211212122211112221121112111112121111111111111111111111", "positions_angstrom": [[1.98, 3.914, 7.833], [7.871, 2.614, 7.951], [5.545, 5.747, 6.455], [5.634, 8.378, 10.422], [4.013, 0.08, 5.875], [0.981, 1.569, 11.862], [3.264, 4.677, 10.292], [2.008, 5.514, 10.879], [9.98, 6.447, 5.073], [8.79, 1.259, 10.022], [4.756, 4.007, 8.222], [7.463, 9.713, 9.247], [0.583, 4.335, 8.562], [6.778, 6.734, 12.332], [2.954, 8.332, 11.544], [0.914, 9.46, 8.812], [7.845, 2.907, 6.336], [1.744, 5.059, 12.365], [2.064, 10.434, 9.435], [8.814, 4.104, 5.814], [8.344, 1.584, 5.5], [6.611, 7.559, 8.132], [1.002, 4.284, 5.419], [5.262, 9.753, 6.491], [1.362, 9.98, 6.298], [8.335, 0.04, 6.023], [10.143, 5.045, 5.913], [8.842, 3.427, 11.888], [5.351, 8.254, 5.867], [3.547, 2.292, 13.449], [0.477, 0.513, 12.998], [2.798, 0.661, 8.126], [7.764, 6.887, 15.734], [7.802, 0.096, 10.553], [10.302, 2.69, 11.885], [9.176, 7.733, 5.711], [5.084, 4.227, 6.653], [10.095, 8.07, 7.008], [2.203, 3.553, 6.245], [0.196, 9.522, 7.364], [6.27, 3.27, 6.085], [4.989, 9.603, 8.078], [6.103, 2.192, 11.699], [9.394, 0.018, 7.278], [9.09, 4.609, 12.935], [4.775, 4.424, 9.8], [2.123, 1.965, 5.94], [0.264, 7.452, 15.021], [6.371, 0.771, 10.985], [5.5, 5.821, 10.198], [6.756, 10.362, 6.362], [8.835, 9.25, 5.094], [2.111, 7.154, 10.821], [7.737, 8.66, 17.67], [10.26, 2.956, 8.735], [2.582, 0.539, 6.527], [6.294, 7.138, 6.584], [3.018, 9.54, 10.442], [7.734, 7.048, 5.904], [1.665, 6.706, 14.564], [8.446, 3.81, 10.349], [5.622, 7.013, 11.294], [4.241, 7.406, 12.174], [10.47, 9.01, 14.681], [1.278, 0.99, 10.38], [10.331, 5.324, 7.516], [5.532, 3.248, 10.617], [0.758, 5.124, 9.933], [8.794, 2.652, 9.247], [10.464, 2.874, 17.781], [3.7, 4.014, 5.836], [6.14, 8.845, 8.977], [4.983, 7.565, 15.676], [1.754, 7.407, 22.399], [5.251, 0.724, 23.927], [0.003, 1.037, 22.101], [5.25, 3.531, 23.865], [0.048, 9.379, 17.815], [8.754, 2.157, 22.394], [6.676, 8.608, 15.897], [1.803, 8.817, 19.678], [1.751, 0.724, 23.922], [3.385, 3.419, 19.625], [9.828, 5.423, 18.437], [5.255, 8.784, 23.873], [5.254, 7.408, 22.404], [2.567, 8.931, 13.016], [2.92, 3.214, 17.678], [3.504, 10.073, 23.499], [2.406, 2.215, 12.287], [0.005, 10.075, 23.497], [9.784, 6.561, 14.119], [3.503, 1.038, 22.107], [8.754, 5.972, 23.924], [5.249, 5.97, 23.927], [7.007, 8.816, 21.922], [10.097, 0.942, 17.265], [0.003, 6.29, 22.105], [6.992, 1.333, 19.803], [1.5, 4.4, 19.506], [1.752, 5.971, 23.92], [3.503, 6.291, 22.104], [1.75, 3.531, 23.86], [7.003, 6.292, 22.112], [0.131, 7.058, 16.626], [3.497, 3.561, 21.91], [0.001, 4.82, 23.489], [3.87, 8.324, 18.152], [0.003, 8.811, 21.919], [5.175, 7.755, 20.318], [0.111, 2.874, 19.796], [3.499, 4.821, 23.491], [5.252, 2.156, 22.398], [8.254, 10.202, 19.96], [5.676, 10.177, 19.529], [7.004, 10.074, 23.503], [5.207, 2.262, 20.176], [1.752, 2.156, 22.391], [7.053, 8.504, 19.625], [1.756, 8.782, 23.868], [8.752, 3.532, 23.863], [10.498, 3.562, 21.906], [8.418, 6.489, 17.583], [0.992, 4.853, 17.564], [10.191, 9.452, 19.837], [7.502, 9.153, 14.267], [7.001, 3.565, 21.912], [7.003, 1.042, 22.113], [8.755, 8.783, 23.876], [8.642, 2.394, 20.309], [6.686, 4.616, 14.633], [7.001, 4.822, 23.496], [4.648, 6.295, 17.984], [3.923, 9.223, 19.9], [8.891, 7.737, 20.105], [8.758, 0.725, 23.924], [1.811, 8.198, 17.569], [1.904, 2.083, 20.352], [4.271, 5.159, 19.454], [0.0, 0.857, 19.262], [0.968, 4.114, 15.645], [3.512, 8.814, 21.917], [1.066, 0.994, 16.031], [8.754, 7.41, 22.404], [6.423, 2.62, 16.024], [5.02, 2.045, 12.864], [8.542, 1.075, 15.658], [7.193, 1.306, 16.398], [2.409, 2.65, 15.871], [7.845, 6.057, 13.794], [1.72, 10.25, 14.462], [6.619, 6.631, 18.52], [8.544, 9.862, 11.753], [2.453, 8.86, 15.822], [6.568, 4.248, 16.084], [2.502, 6.277, 17.536], [7.78, 4.54, 16.956], [7.544, 2.569, 12.4], [6.207, 0.186, 16.243], [5.292, 4.77, 16.737], [0.567, 4.945, 13.825], [3.43, 7.609, 14.429], [9.047, 10.088, 13.588], [3.366, 3.582, 14.378], [7.695, 1.475, 17.859], [3.196, 1.105, 14.528]]}, "structure_after_r2SCAN": {"cell_angstrom": [10.5, 10.5, 29.0], "elements": "O O O O O Si O Si O O O O Si O Si O Si O Si O O O O Si O Si Si Si O Si O O O Si O Si Si O Si Si O O Si O O Si O Si O O O O O O O Si Si O O O O Si O O O O O O Si O O Si O Hf O O O O Hf Hf O O Hf O O Hf O O Hf O Hf O O O O O Hf O Hf O O O O O O O Hf O O O Hf Hf Hf O O Hf O Hf Hf O O O Hf Hf Hf O O O O O O Hf Hf Hf O O Hf O O O O O O Hf O O O P Sc Sc Sc O O O P O O O O O Sc Sc Sc O O O", "tags": "0001011101010110011000000001011011100000001011011100110001011111101111011222212112112211212122221211222212212112211212122211112221121112111112121111111111111111111111", "positions_angstrom": [[1.98, 3.914, 7.833], [7.871, 2.614, 7.951], [5.545, 5.747, 6.455], [5.602, 8.405, 10.408], [4.013, 0.08, 5.875], [0.918, 1.595, 11.844], [3.218, 4.68, 10.292], [1.968, 5.525, 10.881], [9.98, 6.447, 5.073], [8.774, 1.261, 10.023], [4.756, 4.007, 8.222], [7.457, 9.713, 9.211], [0.583, 4.335, 8.562], [6.706, 6.793, 12.315], [2.878, 8.352, 11.533], [0.914, 9.46, 8.812], [7.845, 2.907, 6.336], [1.697, 5.104, 12.379], [2.043, 10.454, 9.432], [8.814, 4.104, 5.814], [8.344, 1.584, 5.5], [6.611, 7.559, 8.132], [1.002, 4.284, 5.419], [5.262, 9.753, 6.491], [1.362, 9.98, 6.298], [8.335, 0.04, 6.023], [10.143, 5.045, 5.913], [8.767, 3.4, 11.88], [5.351, 8.254, 5.867], [3.483, 2.266, 13.459], [0.355, 0.563, 12.972], [2.798, 0.661, 8.126], [7.545, 6.99, 15.639], [7.754, 0.108, 10.512], [10.263, 2.744, 11.858], [9.176, 7.733, 5.711], [5.084, 4.227, 6.653], [10.095, 8.07, 7.008], [2.203, 3.553, 6.245], [0.196, 9.522, 7.364], [6.27, 3.27, 6.085], [4.989, 9.603, 8.078], [6.029, 2.162, 11.688], [9.394, 0.018, 7.278], [8.953, 4.569, 12.955], [4.731, 4.433, 9.802], [2.123, 1.965, 5.94], [0.048, 7.499, 14.974], [6.31, 0.783, 10.904], [5.436, 5.842, 10.2], [6.756, 10.362, 6.362], [8.835, 9.25, 5.094], [2.07, 7.162, 10.79], [7.485, 8.736, 17.623], [10.26, 2.956, 8.735], [2.582, 0.539, 6.527], [6.294, 7.138, 6.584], [2.988, 9.565, 10.448], [7.734, 7.048, 5.904], [1.453, 6.745, 14.546], [8.389, 3.799, 10.344], [5.545, 7.049, 11.28], [4.171, 7.452, 12.162], [10.272, 9.056, 14.622], [1.243, 1.007, 10.37], [10.331, 5.324, 7.516], [5.472, 3.273, 10.658], [0.722, 5.12, 9.938], [8.79, 2.654, 9.245], [10.222, 2.951, 17.742], [3.7, 4.014, 5.836], [6.133, 8.844, 8.966], [4.754, 7.621, 15.688], [1.471, 7.571, 22.385], [4.968, 0.888, 23.913], [-0.28, 1.201, 22.087], [4.967, 3.695, 23.851], [-0.2, 9.471, 17.782], [8.471, 2.321, 22.38], [6.449, 8.7, 15.839], [1.52, 8.869, 19.668], [1.468, 0.888, 23.908], [3.124, 3.531, 19.601], [9.533, 5.48, 18.356], [4.972, 8.948, 23.859], [4.971, 7.572, 22.39], [2.426, 8.934, 12.997], [2.7, 3.208, 17.679], [3.221, 10.236, 23.484], [2.341, 2.22, 12.296], [-0.278, 10.238, 23.483], [9.603, 6.594, 14.057], [3.22, 1.202, 22.093], [8.471, 6.135, 23.91], [4.966, 6.134, 23.913], [6.724, 8.98, 21.908], [9.891, 1.023, 17.22], [-0.28, 6.454, 22.091], [6.706, 1.437, 19.795], [1.229, 4.505, 19.433], [1.469, 6.134, 23.906], [3.22, 6.455, 22.09], [1.467, 3.695, 23.846], [6.72, 6.456, 22.098], [-0.114, 7.129, 16.578], [3.214, 3.724, 21.896], [-0.282, 4.984, 23.475], [3.589, 8.385, 18.13], [-0.28, 8.975, 21.905], [4.92, 7.875, 20.312], [-0.18, 2.979, 19.76], [3.216, 4.985, 23.477], [4.969, 2.32, 22.384], [7.967, 10.309, 19.906], [5.377, 10.292, 19.484], [6.722, 10.238, 23.489], [4.921, 2.384, 20.175], [1.469, 2.32, 22.377], [6.782, 8.608, 19.578], [1.473, 8.946, 23.854], [8.469, 3.696, 23.849], [10.215, 3.726, 21.892], [8.124, 6.551, 17.502], [0.716, 4.915, 17.499], [9.923, 9.55, 19.798], [7.275, 9.349, 14.251], [6.718, 3.729, 21.898], [6.72, 1.206, 22.099], [8.472, 8.947, 23.862], [8.361, 2.508, 20.293], [6.385, 4.682, 14.534], [6.718, 4.985, 23.482], [4.374, 6.368, 17.865], [3.654, 9.298, 19.867], [8.602, 7.856, 20.106], [8.475, 0.889, 23.91], [1.55, 8.247, 17.541], [1.618, 2.224, 20.342], [4.006, 5.266, 19.366], [-0.269, 0.954, 19.245], [0.817, 4.145, 15.584], [3.229, 8.978, 21.903], [0.873, 1.055, 16.007], [8.471, 7.574, 22.39], [6.168, 2.679, 15.926], [4.949, 1.964, 12.857], [8.31, 1.167, 15.694], [6.938, 1.396, 16.396], [2.258, 2.688, 15.842], [7.695, 6.031, 13.762], [1.548, 10.284, 14.448], [6.322, 6.738, 18.445], [8.447, 9.856, 11.728], [2.218, 8.882, 15.804], [6.269, 4.302, 15.981], [2.243, 6.33, 17.459], [7.485, 4.629, 16.841], [7.494, 2.494, 12.39], [5.973, 0.259, 16.247], [4.997, 4.81, 16.647], [0.421, 4.99, 13.776], [3.222, 7.618, 14.415], [8.87, 10.168, 13.552], [3.334, 3.56, 14.388], [7.372, 1.634, 17.858], [3.06, 1.092, 14.527]]}, "run_times": ["melt and quench of 2 cells with the learned potential PET-MAD, 64 runs (166 atoms): 2,189 to 5,757 s each on 4 vCPUs (AMD EPYC, Intel Xeon).", "r²SCAN relaxation, 128 runs (166 atoms): 149 to 872 s each on 16 vCPUs (AMD EPYC, Intel Xeon).", "HSE06 single point, 4 runs (166 atoms): 520 to 951 s each on 16 vCPUs (AMD EPYC, Intel Xeon)."]}